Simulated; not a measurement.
{"formula": "MnPdGe", "space_group": "P-62m", "property": "magnetic moments under pressure", "method": {"name": "r²SCAN, from cells of slightly less and more volume with the shape and atoms relaxed, at 0 K", "program": "dft", "known_error": "In our tests of r²SCAN on three strongly magnetic metals, the net moment's fall with pressure was within 12% of the measured one in two of them, but three times too small in YFe₂, and in 29 crystals whose d ln m/d ln V was 1 or more, another meta-GGA found no magnetic order in half, and typically differed by a factor of two in the rest."}, "notes": ["r²SCAN can give V, Cr or Mn moments that are too large, or that the real metal lacks, and may then make it far too soft. In one test, on ten metals in which a third or more of the atoms were of those elements and had at least 1 μB, three bulk moduli were 24 to 43% below the measured ones, and the rest within 18%.", "The remaining notes are on the crystal's structure and ground state.", "r²SCAN can give a metal moments that are too large, or that the real one lacks, and can choose the wrong order.", "r²SCAN's large moments on Mn made several metals' volumes over 5% too large in our tests."], "structure": {"cell": {"a": 6.617, "c": 3.653}, "sites": [["Mn", "3f", 0.4112, 0, 0], ["Pd", "3g", 0.7396, 0, 0.5], ["Ge", "1a", 0, 0, 0], ["Ge", "2d", "1/3", "2/3", 0.5]], "relaxed_in": "r²SCAN", "starting_structure": "a measured one from the Crystallography Open Database"}, "values": {"log_moment_slope_with_log_volume": 0.55, "hydrostatic_bulk_modulus_GPa": 115}, "ground_state": {"method": "r²SCAN", "program": "dft", "energy_above_hull_meV_per_atom": 0, "magnetic_order": "ferromagnetic"}, "notes_on_the_results": {"notes": ["With 2% less and more volume (steps of 0.02 in ln V), and the shape and atoms relaxed, in the same magnetic order, the pressure changes by +2.40 and −2.18 GPa, which is a bulk modulus of 115 GPa. Each 1% of volume changes a by 0.18% and c by 0.65%.", "The integral of the spin density's size, which is 1.48 μB per atom, changes by −1.13% when squeezed and by +1.07% when stretched, so d ln m/d ln V is 0.55. The net moment changes by −0.063 and +0.065 μB per formula unit."]}, "run_times": {"this_property": ["r²SCAN relaxation in a fixed cell, 7 runs (9 atoms, 896 k-points, spin-polarised): from 21 s (1 step) to 37 s (3 steps) on 16 vCPUs, summing to 3.4 min."]}}